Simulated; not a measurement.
{"formula": "RbMgInCl6", "space_group": "P312", "property": "refractive index and optical absorption", "method": {"name": "r²SCAN+rVV10 by independent particles, moved to HSE06's gap, without excitons, local fields, phonons or spin–orbit coupling", "program": "dft", "known_error": "In our tests on 54 crystals with direct gaps over 1.2 eV, it missed the refractive index measured below the gap by 3% on average, while Abbe numbers were about a quarter too high, and absorption near the edge was often only half the measured."}, "notes": ["The onsets rest on HSE06's gap, which is too narrow in such halides, and leave out excitons, which lower a real edge and so take back part of that error. In our tests on five, that gap lay from 1.5 eV under the measured edge of absorption to 0.3 above it.", "The remaining notes are on the crystal's structure and ground state.", "The gap of a halide in r²SCAN+rVV10 is typically 25 to 35% too narrow, by our tests."], "structure": {"cell": {"a": 6.502, "c": 7.228}, "sites": [["Rb", "1a", 0, 0, 0], ["Mg", "1d", "1/3", "2/3", 0.5], ["In", "1f", "2/3", "1/3", 0.5], ["Cl", "6l", 0.0028, 0.3701, 0.6991]], "relaxed_in": "r²SCAN+rVV10", "starting_structure": "a calculated one from the Alexandria database"}, "values": {"refractive_index_at_long_wavelengths": 1.66, "electronic_permittivity": 2.74, "refractive_index_at_589_nm": 1.68, "refractive_index_at_589_nm_by_polarisation": {"across c": 1.68, "along c": 1.67}, "birefringence_at_long_wavelengths": 0.012, "birefringence_at_589_nm": 0.014, "abbe_number": 41, "onset_of_direct_absorption_at_1_per_μm_eV": 5.38, "onset_above_band_gap_eV": 0.05, "onset_of_direct_absorption_at_10_per_μm_eV": 5.7, "direct_absorption_at_589_nm_per_μm": 0, "efficiency_of_an_ideal_solar_cell_0.5_μm_thick_by_direct_absorption_percent": 0.0}, "ground_state": {"method": "r²SCAN+rVV10", "program": "dft", "energy_above_hull_meV_per_atom": 12, "magnetic_order": "none"}, "notes_on_the_results": {"notes": ["Every transition is moved up by 0.81 eV, which makes the least direct gap 5.35 eV, as in HSE06. That is also its band gap, to within 0.02 eV.", "The transition across r²SCAN+rVV10's least direct gap, at Γ, is weak: its Kane energy 2|p|²/m is 0.94 eV, as a mean over polarisations (1.4 across c and 0.00 along c). That is summed over the 2 transitions within about 0.03 eV of the lowest. The first transition at that point whose mean Kane energy is 1 eV or more lies 0.12 eV higher.", "Some polarisation reaches 1 per μm at 5.37 eV, and at 5.58 eV all of them do, a spread of 0.21 eV. By axis, it is first reached at 5.37 eV across c and 5.58 eV along c.", "Up to 12 eV, the mean ε₂, smoothed by 0.1 eV, has peaks of 1.2 at 6.1 eV, 0.76 at 6.8 eV, 3.3 at 8.0 eV and 4.5 at 9.8 eV."]}, "run_times": {"this_property": ["HSE06 single point with band energies (9 atoms, 3×3×3 k-mesh, bands at 6 k-points): 49 s on 16 vCPUs (Intel Xeon).", "r²SCAN+rVV10 single point with independent-particle optics (9 atoms, 81 k-points, 84 bands, k·p interpolation between the k-points): 40 s on 4 vCPUs (Intel Xeon).", "r²SCAN+rVV10 single point with independent-particle optics (9 atoms, 81 k-points, 1 k-point for the optics, 27 empty bands): 30 s on 4 vCPUs (Intel Xeon).", "Together these used 18 vCPU-minutes."]}}